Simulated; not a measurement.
{"formula": "NdCo12B6", "space_group": "R-3m", "property": "plasma frequency and Fermi velocity", "method": {"name": "r²SCAN", "program": "Our DFT code and BoltzTraP2 26.3.1", "known_error": "In our tests on 28 metals, its plasma frequencies missed the measured ones by 13% in the median and were mostly too high, most of all in the magnets Fe and FeSn, at 1.7 and 2.6 times the measured."}, "notes": ["BoltzTraP2 interpolated the bands from 358 irreducible k-points. The sums over the Fermi surface are at 300 K, without spin–orbit coupling. The plasma frequency is Drude's, unscreened. All electrons are taken to have one mean free path λ, which isn't calculated. Correlations that make electrons heavier are left out.", "These are the figures of the magnetic order that is given, and can change much with that order.", "The remaining notes are on the crystal's structure and ground state.", "Nd is calculated as trivalent, with its 4f electrons held in the core, so their moment and levels are left out. Its PAW file is pslibrary's, regenerated with an added f projector that was set by agreement with VASP.", "r²SCAN can give a metal moments that are too large, or that the real one lacks, and can choose the wrong order."], "structure": {"cell": {"a": 9.386, "c": 7.391}, "sites": [["Nd", "3a", 0, 0, 0], ["Co", "18g", 0.3666, 0, 0.5], ["Co", "18h", 0.0914, 0.9086, 0.3694], ["B", "18h", 0.1479, 0.8521, 0.6227]], "relaxed_in": "r²SCAN", "starting_structure": "a calculated one from the Materials Project"}, "values": {"plasma_frequency_eV": 2.74, "rms_fermi_velocity_1e5_m_per_s": 2.24, "resistivity_times_mean_free_path_1e-16_ohm_m2": 17.5, "lowest_plasma_frequency_eV": 2.43, "highest_plasma_frequency_eV": 2.88, "resistivity_times_mean_free_path_along_best_axis_1e-16_ohm_m2": 17.3, "resistivity_times_mean_free_path_along_worst_axis_1e-16_ohm_m2": 18.0, "spin_polarisation_of_current_percent": 55}, "ground_state": {"method": "r²SCAN", "program": "our DFT code", "energy_above_hull_meV_per_atom": 0, "magnetic_order_without_4f_moments": "ferromagnetic"}, "notes_on_the_results": {"notes": ["The plasma frequency is 2.88 eV in the ab plane and 2.43 along c, with a root mean square of 2.74.", "The resistivity times λ is 17.3 × 10⁻¹⁶ Ω m² in the ab plane and 18.0 along c, with a harmonic mean of 17.5.", "The mean plasma frequency is 2.41 eV for the majority spin and 1.30 eV for the minority spin, which add in squares. In these sums the two spins have 0.20 and 0.37 states per eV and atom, with root-mean-square velocities of 3.33 and 1.32 × 10⁵ m/s. With one relaxation time, the current's spin polarisation is 55%, in favour of the majority spin."]}, "run_times": {"this_property": ["Our DFT code, r²SCAN single point with band energies, 6 runs (19 atoms, 1,024 k-points, spin-polarised): from 47 s (bands at 179 k-points) to 79 s (bands at 320 k-points) on 16 vCPUs (AMD EPYC), summing to 6.0 min.", "BoltzTraP2, band interpolation and Boltzmann transport, 3 runs (19 atoms): from 6 s (22 bands, 146 irreducible k-points) to 7 s (23 bands, 358 irreducible k-points) on 4 vCPUs (AMD EPYC), summing to 20 s.", "Together these used 97 vCPU-minutes."]}}